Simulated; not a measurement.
{"formula": "CaTiIrO6", "space_group": "P-31c", "property": "phonon spectrum", "method": {"name": "harmonic phonons by finite displacements in r²SCAN", "program": "Our DFT code for the forces and phonopy 4.13 for the interpolation, with our own scripts for the force constants and sums", "known_error": "In our tests of r²SCAN, 11 of 136 crystals with a measured structure had an imaginary mode, and in 7 crystals whose lowest mode was at 20i to 73i cm⁻¹, VASP's lay within 9 cm⁻¹ of it."}, "notes": ["The force constants are from frozen waves at 6 distinct wavevectors, on a superlattice that is at least 10 Å across. One 10.5 Å across wasn't run, since it might have passed our limits on one calculation's memory, time or number of runs.", "Its magnetic state has less symmetry than its space group, as has any distortion that comes with it, which can split modes, and where it makes two kinds of one named point, the softer is listed.", "The LO–TO splitting is from Born charges and ε∞ found by perturbation theory in our DFT code with PBEsol+U, on the crystal as relaxed in PBEsol+U, with a U of 2.5 eV on Ir, so the longitudinal modes and the highest frequency are less sure than the rest.", "The zone's boundary is listed only where a wave doubles the cell.", "The dispersion's lines are in the reciprocal axes of the conventional cell, and run from Γ up to the wave that doubles the primitive cell. A point with * is interpolated, which is least sure for the lowest branches, and can make a real mode imaginary. At ζ = 0 the longitudinal modes have their shift for that direction. The moments make some equivalent directions unlike. Each line is only one of those, and its indices don't say which.", "A negative frequency is an imaginary one.", "The values leave out spin–orbit coupling.", "The remaining notes are on the crystal's structure and ground state.", "With spin–orbit coupling a gap in r²SCAN is usually too narrow, so it needn't be nearer the real one than the gap without.", "The magnetic orders were compared without spin–orbit coupling, which is strong on Ir, and can change which is lowest.", "r²SCAN can choose the wrong magnetic order, or give one to a crystal that really has none."], "caution": "Some of these results are doubtful; see the notes after them.", "values": {"has_imaginary_modes": true, "most_imaginary_frequency_cm-1": -56, "most_imaginary_at": "Γ", "highest_frequency_cm-1": 712, "optical_frequencies_at_gamma_cm-1": [-56, -48, 70, 70, 103, 170, 170, 183, 184, 185, 198, 198, 211, 213, 240, 242, 246, 248, 266, 269, 277, 301, 310, 312, 312, 314, 321, 398, 400, 407, 409, 429, 430, 473, 473, 474, 474, 576, 578, 581, 584, 608, 627, 628, 636, 636, 646, 648, 696, 708, 712], "frequencies_at_zone_boundary_cm-1": {"A": [-52, -52, 46, 46, 47, 47, 72, 72, 182, 182, 182, 182, 200, 200, 202, 202, 232, 232, 244, 244, 245, 245, 290, 290, 311, 311, 313, 313, 313, 313, 402, 402, 405, 405, 434, 434, 473, 473, 474, 474, 578, 578, 580, 580, 632, 632, 632, 632, 647, 647, 691, 691, 710, 710], "M": [60, 63, 66, 94, 100, 120, 128, 151, 160, 167, 168, 172, 187, 196, 206, 212, 224, 234, 235, 250, 267, 274, 279, 279, 285, 288, 300, 304, 346, 359, 405, 411, 436, 438, 454, 464, 476, 478, 547, 557, 570, 583, 594, 601, 606, 613, 626, 643, 643, 663, 678, 694, 696, 701], "L": [64, 64, 85, 85, 103, 103, 143, 143, 162, 164, 170, 170, 187, 188, 213, 214, 224, 225, 242, 243, 273, 273, 281, 282, 290, 291, 295, 295, 352, 353, 409, 409, 436, 436, 459, 460, 477, 477, 551, 551, 577, 577, 592, 596, 613, 615, 632, 632, 654, 655, 687, 688, 697, 697]}, "dispersion_cm-1": {"(ζ, 0, 0)": {"ζ = 0": [-56, -48, 0, 0, 0, 70, 70, 103, 170, 171, 183, 185, 194, 198, 199, 211, 213, 241, 246, 248, 266, 269, 277, 301, 310, 312, 312, 314, 321, 328, 400, 407, 409, 429, 430, 472, 473, 473, 474, 550, 577, 581, 584, 601, 609, 627, 636, 636, 646, 648, 654, 696, 708, 712], "ζ = 1/4*": [38, 48, 58, 69, 79, 101, 110, 122, 167, 167, 172, 174, 183, 189, 204, 210, 215, 237, 242, 250, 276, 277, 281, 290, 294, 300, 303, 308, 340, 351, 398, 408, 431, 433, 457, 469, 478, 484, 501, 552, 576, 580, 584, 601, 605, 628, 631, 640, 647, 658, 671, 676, 704, 710], "ζ = 1/2": [60, 63, 66, 94, 100, 120, 128, 151, 160, 167, 168, 172, 187, 196, 206, 212, 224, 234, 235, 250, 267, 274, 279, 279, 285, 288, 300, 304, 346, 359, 405, 411, 436, 438, 454, 464, 476, 478, 547, 557, 570, 583, 594, 601, 606, 613, 626, 643, 643, 663, 678, 694, 696, 701]}, "(ζ, ζ, 0)": {"ζ = 0": [-56, -48, 0, 0, 0, 70, 70, 103, 170, 171, 183, 184, 194, 198, 200, 211, 213, 240, 246, 248, 266, 269, 277, 301, 310, 312, 312, 314, 321, 330, 398, 407, 409, 429, 430, 471, 473, 473, 474, 548, 576, 581, 584, 603, 608, 627, 636, 636, 646, 648, 655, 696, 708, 712], "ζ = 1/3*": [86, 88, 103, 104, 112, 113, 126, 132, 148, 152, 190, 195, 196, 200, 205, 213, 224, 226, 249, 253, 265, 265, 283, 284, 294, 295, 295, 309, 346, 353, 398, 400, 432, 432, 452, 455, 471, 471, 549, 550, 586, 588, 589, 590, 604, 606, 628, 628, 666, 681, 684, 684, 692, 694], "ζ = 1/2": [60, 63, 66, 94, 100, 120, 128, 151, 160, 167, 168, 172, 187, 196, 206, 212, 224, 234, 235, 250, 267, 274, 279, 279, 285, 288, 300, 304, 346, 359, 405, 411, 436, 438, 454, 464, 476, 478, 547, 557, 570, 583, 594, 601, 606, 613, 626, 643, 643, 663, 678, 694, 696, 701]}, "(0, 0, ζ)": {"ζ = 0": [-56, -48, 0, 0, 0, 70, 70, 103, 170, 171, 184, 185, 198, 198, 211, 211, 213, 240, 242, 246, 248, 266, 269, 298, 301, 310, 312, 312, 314, 321, 397, 400, 407, 409, 429, 437, 473, 473, 473, 474, 576, 578, 581, 584, 627, 628, 636, 636, 646, 648, 674, 696, 708, 712], "ζ = 1/4*": [-55, -49, 24, 24, 39, 63, 63, 94, 174, 174, 185, 186, 197, 198, 208, 209, 217, 241, 243, 246, 247, 250, 281, 296, 305, 310, 312, 312, 314, 319, 399, 401, 406, 408, 430, 436, 473, 473, 474, 474, 577, 578, 580, 583, 628, 629, 635, 635, 646, 647, 680, 696, 708, 712], "ζ = 1/2": [-52, -52, 46, 46, 47, 47, 72, 72, 182, 182, 182, 182, 200, 200, 202, 202, 232, 232, 244, 244, 245, 245, 290, 290, 311, 311, 313, 313, 313, 313, 402, 402, 405, 405, 434, 434, 473, 473, 474, 474, 578, 578, 580, 580, 632, 632, 632, 632, 647, 647, 691, 691, 710, 710]}}, "density_of_states": {"bin_width_cm-1": 40, "percent_of_modes": [1, 5, 6, 4, 9, 8, 8, 10, 4, 1, 7, 7, 1, 3, 7, 8, 6, 5], "percent_imaginary": 0.3}, "mean_frequency_cm-1": null, "zero_point_energy_meV_per_atom": null, "vibrational_entropy_J_per_K_mol_atoms": null, "isochoric_heat_capacity_J_per_K_mol_atoms": null}, "structure": {"cell": {"a": 5.121, "c": 10.014}, "sites": [["Ca", "2b", 0, 0, 0], ["Ti", "2c", "1/3", "2/3", 0.25], ["Ir", "2d", "2/3", "1/3", 0.25], ["O", "12i", 0.0049, 0.3695, 0.6443]], "relaxed_in": "r²SCAN", "starting_structure": "a calculated one from the Alexandria database"}, "ground_state": {"method": "r²SCAN", "program": "our DFT code", "energy_above_hull_meV_per_atom": 39, "magnetic_order": "antiferromagnetic", "kind_of_order_is_decided_in_this_method": false}, "notes_on_the_results": {"notes": ["There are imaginary modes at 2 of the 6 wavevectors that were calculated. The lowest calculated mode is 56i cm⁻¹ at Γ. It has 53% of its kinetic energy on Ti and 46% on Ir, and moves the atoms mostly along c. Ti moves furthest. So the crystal would distort at 0 K, unless zero-point motion prevents it. Heat can make such a structure stable, which harmonic phonons can't show.", "The optical frequencies at Γ are without the shift of the longitudinal modes, which takes none above the highest.", "The sums over the modes don't count as values, since they need every mode to be real. With every imaginary mode, which is 0.3% of all, taken as a real one of the same size, the sums over the zone give a mean frequency of 364 cm⁻¹, a zero-point energy of 67.7 meV per atom, and at 298 K an entropy of 19.5 and a heat capacity of 18.9 J/(K·mol of atoms). The lowest gap in the spectrum runs from 360 to 396 cm⁻¹.", "The forces are those of its calculated antiferromagnetic order at 0 K.", "The remaining notes are on the crystal's structure and ground state.", "The magnetic order is undecided, since the states that were compared may fill their orbitals differently.", "The ground state's band edges weren't searched for again with spin–orbit coupling, so its gap with that may be too wide.", "Without a U, the gap in r²SCAN of a compound with moments on an open d shell can be several times too narrow."]}, "run_times": {"this_property": ["Our DFT code, r²SCAN single point, 134 runs (spin-polarised): from 33 s (36 atoms, 120 k-points) to 6.5 min (72 atoms, 60 k-points) on 16 vCPUs, summing to 5.1 h.", "Our DFT code, PBEsol+U single point (36 atoms, 24 k-points, spin-polarised): 20 s on 4 vCPUs (AMD EPYC).", "Our DFT code, PBEsol+U single point, 2 runs (36 atoms, spin-polarised): 15 s (90 k-points) and 22 s (96 k-points) on 16 vCPUs (Intel Xeon).", "Our DFT code, PBEsol+U relaxation (36 atoms, 54 k-points, spin-polarised, 5 steps): 42 s on 16 vCPUs (Intel Xeon).", "Our DFT code, PBEsol+U single point with band energies, 3 runs (36 atoms, 90 k-points, spin-polarised): from 42 s (bands at 20 k-points) to 1.7 min (bands at 121 k-points) on 16 vCPUs (Intel Xeon), summing to 3.2 min.", "Our DFT code, PBEsol+U DFPT permittivity and Born charges with their ground state (36 atoms, 90 k-points, further k-points of its own for the field's response, spin-polarised): 3.7 min on 16 vCPUs (Intel Xeon).", "phonopy, phonon spectrum and thermal properties from given force constants (18 atoms): 7 s on 4 vCPUs (AMD EPYC).", "phonopy, phonon density of states from given force constants (18 atoms): 4 s on 4 vCPUs (AMD EPYC).", "phonopy, phonon dispersion from given force constants (18 atoms): 2 s on 4 vCPUs (AMD EPYC).", "Together these used 84 vCPU-hours."]}}